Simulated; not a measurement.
{"film": "amorphous In–Ga–Zn oxide (In:Ga:Zn = 3:1:1)", "defect": "an oxygen vacancy", "method": "Plane-wave PAW DFT in VASP 6.6.1, with the potentials In_d, Ga_d_GW, Zn, O and H, at 450 eV, in a periodic amorphous cell of about 72 metal atoms, made self-consistent at the one k-point (¼, ¼, ¼). Each run begins with a rough one in PBEsol, which in a charged cell gives a BRMIX warning, as it starts from neutral atoms. Every run is a single point at a structure that r²SCAN relaxed in our DFT code, in a cell that a learned potential had quenched. A defect's structure is a minimum from a search about one site. It needn't be the lowest there, nor its charge the stable one. The cell has one defect for about 100 O, and a uniform background cancels any charge. Its O are matched to the perfect film's by the least movement, which also names any vacant site, and a distance from the defect is from the nearest of that site and its H. r²SCAN and LAK are meta-GGAs, and HSE06 is a screened hybrid. A shift is a core electron's binding energy, as XPS sees it, less its element's mean in the perfect cell. An initial-state shift has no hole, and is that of the depth of r²SCAN's 1s level, for the metals too. A shift with the hole comes from the cost in total energy of taking an electron from one atom's O 1s, In 3d, Ga 2p or Zn 2p shell and out of the cell, while the valence electrons relax, without spin, and the atoms and the other core electrons are held. That cost less the 1s level's depth is set against its mean over eight O, or two atoms of that metal, drawn at random from the perfect cell, and the difference is added to the initial-state shift. A defect's cell is aligned with the perfect one on the levels of the half of the atoms that lie furthest from the defect. The atoms described are any hydroxyl's O, the nearest metal to any H on metal and, where electrons are trapped, the nearby metal or pair of metals whose spheres gain most s electrons in r²SCAN. Beside an H, those must also match the metals that hold the electrons in our DFT code. If that leaves no O or no metal, the most changed one is added, which is that within 4 Å whose 1s level the defect moves most, up or down. In, Ga and Zn count as bonded to O within 2.65, 2.35 and 2.5 Å, and to H within 2.45, 2.2 and 2.25, and H to O within 1.3.", "film's_making": "The film is modelled by 8 cubic, periodic and stoichiometric cells of 168 atoms, with no surface and no hydrogen of their own. A learned potential cooled each from a melt, at 10 K/ps from 1,900 to 700 K, at no pressure. r²SCAN relaxed the cells to zero pressure, though a cube keeps a shear stress of about 1 GPa, and aged them: it put a vacancy (neutral, and +2) or a proton at each O, or a hydride beside each metal atom, relaxed, undid that and relaxed again, and kept any form that was over 0.04 eV lower with no O–O or metal–metal bond. A wider search can still find lower ones. A sputtered or ALD film isn't made so, and its structure may differ.", "known_errors": "An initial-state shift can have the wrong sign beside a defect: in our first 450 or so defects, r²SCAN's hole added 0.4 to 1.0 eV at a hydroxyl, and took 0.3 to 1.0 eV from a metal with trapped electrons, 0.2 ± 0.1 from a hydride's metal and 0.1 ± 0.2 from an O beside a vacancy. Beside a charged defect that was alone, with no free carriers, the shifts would be roughly 0.2 eV higher for each positive charge and lower for each negative one, which can be 100% of them, and that isn't added. The few drawn atoms leave the zero of the shifts with a hole unsure by about 0.04 eV, or 8% of a shift of 0.5 eV. In five defects' cells, a cutoff of 600 eV or four k-points moved r²SCAN's shifts by at most 0.01 eV, or 2% of their mean size. Between gases, such shifts were within about 5% of those of PySCF with all electrons, though each metal had only two or three gases. No larger cell was tried, and no second code has repeated a film.", "lab_check": "Against hydroxyls' measured O 1s shifts in eight crystalline hydroxides and oxyhydroxides, r²SCAN's were 14% (0.16 eV) off on average, mostly too small, which passes our bar of 25%. LAK's and HSE06's were 12% off. In amorphous InGaZnO₄, ZnGa₂O₄ and ZnAl₂O₄, seven separations of O 1s from a metal's line, less the same in that metal's own oxide, were 92% (0.23 eV) off in r²SCAN, which misses that bar, though the sources themselves scatter by 0.1 to 0.3 eV. The shifts of metal–metal bonds in GaSe and InSe had the right sign and were 33% too small, but are too few for a test. No shift at a vacancy or a hydride was checked.", "series": "XPS shifts: oxygen vacancies in amorphous In–Ga–Zn oxide (In:Ga:Zn = 3:1:1)", "cell": {"name": "cell 2, site 159", "atoms_with_no_defect": "In42 Ga14 Zn14 O98", "side_Å": 12.91, "film's_density_g/cm³": 6.27}, "charge": "0", "metals_about_the_vacant_site_in_the_perfect_film": "In2Zn2", "atoms_within_4_Å_of_the_defect_or_described_below,_by_their_numbers_in_this_cell,_xyz_in_Å": "the vacant site: 0.00 0.00 0.00; In 30: -0.37 -0.38 1.69; Zn 65: 1.88 0.62 0.10; Zn 62: -0.23 -1.84 -0.89; In 21: -1.42 1.23 -1.52; O 96: -1.88 -0.84 -1.52; O 141: 2.43 -1.24 0.38; O 148: -2.57 1.31 0.32; O 153: 1.46 0.24 2.65; O 131: 1.71 2.60 0.44; Zn 60: -3.04 -0.78 0.29; O 87: 2.61 1.07 -1.69; O 166: -2.23 -1.34 2.02; O 118: -0.06 0.78 -3.22; O 85: 1.02 -2.15 -2.33; O 81: -0.31 3.02 -1.65; O 79: -1.24 1.08 3.04; O 162: -0.90 -3.50 -0.15; O 90: 0.65 -2.58 2.53; In 5: -1.88 2.62 1.77; In 0: 2.05 -0.39 -3.09; In 38: 2.52 -1.60 2.45", "about_this_form": ["In r²SCAN this form's highest filled level lies 0.3 to 0.7 eV under the conduction edge. "], "atoms": [{"line": "O 1s of atom 96", "is": "the most changed O within 4 Å", "neighbours_(and_how_many_O_each_metal_has)": "Ga at 1.88 Å (4 O), Zn at 2.04 Å (3 O), In at 2.12 Å (5 O), Zn at 2.15 Å (5 O)", "from_the_defect_Å": 2.56, "in_the_perfect_film": "Ga at 1.84 Å (4 O), Zn at 2.04 Å (4 O), Zn at 2.07 Å (5 O), In at 2.15 Å (6 O)", "moved_from_there_Å": 0.12, "initial-state_shift_in_r²SCAN_eV": 0.68, "of_which_the_change_from_the_perfect_film_eV": 0.34, "shift_with_the_hole_eV": {"r²SCAN": 0.63, "LAK": 0.57, "HSE06": 0.61}}, {"line": "In 3d of atom 30", "is": "a metal with a share of the trapped electrons", "neighbours": "O at 2.12, 2.16, 2.18 and 2.57 Å; nearest metal Zn at 2.93 Å", "from_the_defect_Å": 1.77, "in_the_perfect_film": "O at 2.05, 2.09, 2.12, 2.12 and 2.31 Å; nearest metal In at 3.19 Å", "moved_from_there_Å": 0.37, "s_electrons_gained_in_r²SCAN": 0.14, "initial-state_shift_in_r²SCAN_eV": 0.2, "of_which_the_change_from_the_perfect_film_eV": 0.23, "shift_with_the_hole_eV": {"r²SCAN": -0.53, "LAK": -0.52, "HSE06": -0.62}}], "other_atoms_within_4_Å": {"columns": "the atom (and its neighbours), its distance from the defect in Å, its initial-state shift in r²SCAN, and the change in that from the perfect film, in eV", "rows": ["Zn 65 (3 O, was 4 O) 1.98 0.66 0.81", "Zn 62 (3 O, was 4 O) 2.06 0.54 0.61", "In 21 (5 O, was 6 O) 2.42 0.40 0.40", "O 141 (In2Zn) 2.76 -0.40 0.14", "O 148 (In3Zn) 2.90 0.26 0.14", "O 153 (In2Ga) 3.03 -0.12 -0.08", "O 131 (In3Zn) 3.14 -0.15 0.11", "Zn 60 (5 O) 3.15 0.28 0.14", "O 87 (In3Zn) 3.29 -0.17 0.03", "O 166 (InGaZn) 3.30 0.01 -0.22", "O 118 (In3Ga) 3.31 0.21 0.07", "O 85 (In3Zn) 3.33 -0.01 0.09", "O 81 (In3Ga) 3.45 0.00 0.14", "O 79 (In3) 3.46 -0.56 -0.15", "O 162 (In3Zn) 3.62 -0.30 0.03", "O 90 (In4) 3.67 -0.01 -0.27", "In 5 (5 O) 3.68 -0.06 -0.02", "In 0 (6 O) 3.73 0.16 -0.06", "In 38 (5 O) 3.86 -0.07 -0.15"]}, "initial-state_shifts_in_r²SCAN_of_the_cell's_97_O": {"mean_change_from_the_perfect_film_of_the_13_within_4_Å_eV": 0.03, "greatest_eV": {"here": 0.88, "at_the_same_sites_in_the_perfect_film": 0.88}, "number_over_+0.8_eV": {"here": 1, "at_the_same_sites_in_the_perfect_film": 1}}, "mean_seconds_for_one_hole_on_16_vCPUs,_with_the_last_two_starting_from_r²SCAN's_orbitals": {"the start in PBEsol": 246, "r²SCAN": 447, "LAK": 604, "HSE06": 2558}, "run_times": ["r²SCAN ground state, with core levels and field gradients, in VASP, 2 runs (167 to 168 atoms): 664 to 850 s each on 16 vCPUs (AMD EPYC).", "single points with a core hole in r²SCAN, then LAK, then HSE06, in VASP, 2 runs (167 atoms): 3,589 to 4,125 s each on 16 vCPUs (AMD EPYC, Intel Xeon).", "LAK ground state, with core levels and field gradients, in VASP (167 atoms): 674 s on 16 vCPUs (Intel Xeon).", "HSE06 ground state, with core levels and field gradients, in VASP (167 atoms): 2,490 s on 16 vCPUs (Intel Xeon)."]}